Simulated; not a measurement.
{"formula": "NaLuZn2F8", "space_group": "I422", "property": "band gap", "method": {"name": "HSE06, without phonons or spin–orbit coupling, but for the values that name the coupling", "program": "dft"}, "notes": ["The change that spin–orbit coupling makes to the gap is from HSE06 made self-consistent with it.", "Coordinates of k are in the reciprocal axes of the conventional cell."], "structure": {"cell": {"a": 5.287, "c": 10.309}, "sites": [["Na", "2a", 0, 0, 0], ["Lu", "2b", 0, 0, 0.5], ["Zn", "4d", 0, 0.5, 0.25], ["F", "16k", 0.1828, 0.2952, 0.6227]], "relaxed_in": "r²SCAN", "starting_structure": "a calculated one, made by putting other elements into a structure from the Materials Project or the Crystallography Open Database and relaxing it with the learned potential PET-OMat"}, "values": {"band_gap_eV": 6.96, "gap_type": "indirect", "valence_top_at": "zone-boundary point k = (0.5, 0.5, 0)", "conduction_bottom_at": "Γ", "least_direct_gap_eV": 7.3, "least_direct_gap_at": "Γ", "band_gap_with_spin_orbit_eV": 6.95, "least_direct_gap_with_spin_orbit_eV": 7.28}, "ground_state": {"method": "r²SCAN", "program": "dft", "energy_above_hull_meV_per_atom": 48, "band_gap_eV": 5.13, "magnetic_order": "none"}, "notes_on_the_results": {"on_the_method": {"known_error": "In our tests on 19 halides to which it gave over 6 eV, HSE06 was 2 eV narrower than the measured gap on average."}}, "run_times": {"this_property": ["HSE06 single point with band energies (12 atoms, 32 k-points, bands at 2 k-points): 11 s on 16 vCPUs (Intel Xeon).", "r²SCAN+SOC single point with band energies (12 atoms, 75 k-points, with a search for the band edges over many further k-points): 7 s on 16 vCPUs (AMD EPYC).", "HSE06+SOC single point with band energies (12 atoms, 32 k-points, bands at 1 k-point): 1.9 min on 16 vCPUs (Intel Xeon).", "Together these used 35 vCPU-minutes."]}}